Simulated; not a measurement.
{"formula": "NbRh2Pd", "space_group": "P4/mmm", "property": "orbital make-up of the electronic states", "method": {"name": "r²SCAN, with Löwdin's projections of the states", "program": "our DFT code", "known_error": "In our tests on 61 crystals, our DFT code and VASP agreed within 0.05 eV on a centre and 1 point on a share nine times in ten, but another choice of orbitals often changes a share by 10 to 60% of itself, and typically moves a centre by 0.1 eV, or by 0.3 for an early metal's d and 0.7 for a metal's p."}, "notes": ["Our DFT code projects the states on free atoms' orbitals, made orthogonal by Löwdin's method, and our own script averages over energy, so counts and shares are approximate.", "A shell's centre is the mean energy of the middle 80% of its filled states, over all its element's atoms, and its marks are the means around their 10% and 90% points. Its count includes its share of the bonds, so a formally empty shell has one too.", "Energies are from the Fermi level, and states are counted down to −12 eV, or −17 for Nb 4d. A shell may have gaps between its marks, so its centre is a mean and needn't be a level. Weight in a distant band can pull a mark far out, and the centre too.", "Densities of states are of both spins, and are converged to about 5%, except beside narrow peaks and in dips. Those at the Fermi level are averaged over about 0.1 eV, so beside a steep edge they take in its tail.", "The rest of the states lies in shells that aren't named, such as most elements' outer s, or in no orbital, as between the atoms. Most metals' empty p shells aren't projected on, so their neighbours' counts and shares take in part of that weight."], "structure": {"cell": {"a": 3.94, "c": 3.79}, "sites": [["Nb", "1a", 0, 0, 0], ["Rh", "2e", 0, 0.5, 0.5], ["Pd", "1c", 0.5, 0.5, 0]], "relaxed_in": "r²SCAN", "starting_structure": "a calculated one from the Alexandria database"}, "values": {"filled_shells": {"Nb 4d": {"electrons_per_atom": 4.0, "centre_eV": -3.32, "lower_mark_eV": -5.5, "upper_mark_eV": -0.9}, "Rh 4d": {"electrons_per_atom": 8.2, "centre_eV": -2.87, "lower_mark_eV": -5.2, "upper_mark_eV": -0.8}, "Pd 4d": {"electrons_per_atom": 9.1, "centre_eV": -3.8, "lower_mark_eV": -5.4, "upper_mark_eV": -1.5}}, "states_at_the_fermi_level_per_eV_per_atom": 0.83, "mean_states_per_eV_per_atom_in_ranges_from_the_fermi_level": {"−1.5 to 0 eV": 0.91, "−0.3 to 0 eV": 0.78, "0 to 0.3 eV": 0.58, "0 to 1.5 eV": 0.83}, "shares_at_the_fermi_level_percent": {"Rh 4d": 66, "Pd 4d": 22, "Nb 4d": 8, "the rest": 4}, "states_at_the_fermi_level_per_eV_per_atom_of_its_element": {"Nb 4d": 0.27, "Rh 4d": 1.1, "Pd 4d": 0.72}}, "ground_state": {"method": "r²SCAN", "program": "our DFT code", "energy_above_hull_meV_per_atom": 46, "magnetic_order": "none"}, "notes_on_the_results": {"notes": ["Within 1.5 eV of the Fermi level the density of states, per eV and atom and averaged over about 0.1 eV, is highest (1.57) at +1.20 eV. Within 1.5 eV of the Fermi level it is lowest (0.18) at +0.45 eV."]}, "run_times": {"this_property": ["Our DFT code, r²SCAN single point with density of states (4 atoms, 9×9×9 k-mesh, 17×17×17 k-mesh for the density of states): 22 s on 4 vCPUs (AMD EPYC)."]}}